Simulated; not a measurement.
{"series": "Guests making the same hops into vacancies of amorphous Ru₅₀Ta₅₀: hop 4, between sites of Ta", "what_changes": "the guest", "about": "These values are gathered from the members' own records, and the series may have further members that aren't given here. A pair of members is compared in the methods that have both. The methods disagree on it if two put it in opposite orders, each by more than any stated margin, and it's otherwise too close to tell if one is within that margin. Signs are counted likewise. A percentage is null where the mean size is within the margin. Agreement between methods doesn't show that they're right.", "quantities": [{"quantity": "the energy of putting the guest on that site, against both elements, in eV", "methods_and_checks": ["Plane-wave PAW DFT, on paths that a learned potential proposed, in cells of 100 to 120 atoms that learned potentials quenched. The other methods are single points on them, and PBEsol's and RPBE's are scaled to their own volumes. This missed its check. In 14 cases in glasses of metals alone, changes between guests in the main method's mean activation over the host's own atom were set against those in measured activation energies of diffusion (Hahn et al., 1987; Dörner and Mehrer, 1991; Sharma et al., 1994; Faupel et al., 2003). They were off by a mean of 0.28 eV, or 99% of their measured size, and 3 of the 6 over 0.3 eV had the right sign. No barrier, binding, substitution energy or vacancy's energy was checked by itself. Sites differ, and one guest's barriers in one host scatter by a median 60% of their mean."], "members": [{"member": "Li", "r²SCAN": 1.45, "PBEsol": 1.45, "RPBE": 1.31}, {"member": "Be", "r²SCAN": 1.08, "PBEsol": 0.97, "RPBE": 0.98}, {"member": "B", "r²SCAN": 1.71, "PBEsol": 1.52, "RPBE": 1.59}, {"member": "Na", "r²SCAN": 2.85, "PBEsol": 2.99, "RPBE": 2.85}, {"member": "Mg", "r²SCAN": 0.91, "PBEsol": 0.93, "RPBE": 0.84}, {"member": "Al", "r²SCAN": 0.04, "PBEsol": 0.05, "RPBE": 0.04}, {"member": "P", "r²SCAN": 0.76, "PBEsol": 0.59, "RPBE": 0.81}, {"member": "K", "r²SCAN": 5.31, "PBEsol": 5.3, "RPBE": 5.38}, {"member": "V", "r²SCAN": 0.56, "PBEsol": 0.58, "RPBE": 0.54}, {"member": "Cr"}, {"member": "Mn"}, {"member": "Fe"}, {"member": "Co"}, {"member": "Ni"}, {"member": "Cu", "r²SCAN": 1.47, "PBEsol": 1.41, "RPBE": 1.33}, {"member": "Zn", "r²SCAN": 0.97, "PBEsol": 0.97, "RPBE": 0.93}, {"member": "Ge", "r²SCAN": 0.61, "PBEsol": 0.37, "RPBE": 0.58}, {"member": "Y", "r²SCAN": 0.68, "PBEsol": 0.62, "RPBE": 0.62}, {"member": "Zr", "r²SCAN": -0.31, "PBEsol": -0.31, "RPBE": -0.29}, {"member": "Nb", "r²SCAN": 0.12, "PBEsol": 0.13, "RPBE": 0.13}, {"member": "Mo", "r²SCAN": 0.91, "PBEsol": 0.83, "RPBE": 0.84}, {"member": "Ru", "r²SCAN": 0.8, "PBEsol": 0.81, "RPBE": 0.75}, {"member": "Rh", "r²SCAN": 0.38, "PBEsol": 0.38, "RPBE": 0.34}, {"member": "Pd", "r²SCAN": 0.68, "PBEsol": 0.56, "RPBE": 0.59}, {"member": "Ag", "r²SCAN": 1.8, "PBEsol": 1.63, "RPBE": 1.69}, {"member": "In", "r²SCAN": 0.9, "PBEsol": 0.93, "RPBE": 1.05}, {"member": "Sn", "r²SCAN": 0.7, "PBEsol": 0.67, "RPBE": 0.77}, {"member": "Sb", "r²SCAN": 0.99, "PBEsol": 0.85, "RPBE": 1.0}, {"member": "La", "r²SCAN": 1.84, "PBEsol": 1.69, "RPBE": 1.7}, {"member": "Hf", "r²SCAN": -0.44, "PBEsol": -0.42, "RPBE": -0.39}, {"member": "W", "r²SCAN": 1.0, "PBEsol": 0.88, "RPBE": 0.91}, {"member": "Re", "r²SCAN": 1.03, "PBEsol": 0.98, "RPBE": 1.0}, {"member": "Ir", "r²SCAN": 0.27, "PBEsol": 0.31, "RPBE": 0.28}, {"member": "Pt", "r²SCAN": 0.07, "PBEsol": 0.07, "RPBE": 0.08}, {"member": "Au", "r²SCAN": 1.11, "PBEsol": 0.98, "RPBE": 1.06}, {"member": "Bi", "r²SCAN": 2.11, "PBEsol": 1.91, "RPBE": 2.05}]}, {"quantity": "the guest's binding to the vacancy, positive where they attract, in eV", "methods_and_checks": ["Plane-wave PAW DFT, on paths that a learned potential proposed, in cells of 100 to 120 atoms that learned potentials quenched. The other methods are single points on them, and PBEsol's and RPBE's are scaled to their own volumes. This missed its check. In 14 cases in glasses of metals alone, changes between guests in the main method's mean activation over the host's own atom were set against those in measured activation energies of diffusion (Hahn et al., 1987; Dörner and Mehrer, 1991; Sharma et al., 1994; Faupel et al., 2003). They were off by a mean of 0.28 eV, or 99% of their measured size, and 3 of the 6 over 0.3 eV had the right sign. No barrier, binding, substitution energy or vacancy's energy was checked by itself. Sites differ, and one guest's barriers in one host scatter by a median 60% of their mean."], "members": [{"member": "Li", "r²SCAN": 0.03, "PBEsol": -0.02, "RPBE": 0.03}, {"member": "Be", "note": "The guest's places with and without the vacancy are 1.2 Å apart, so the difference between two sites might count as binding."}, {"member": "B", "note": "Its record lists a doubt.", "r²SCAN": 0.4, "PBEsol": 0.32, "RPBE": 0.35}, {"member": "Na", "note": "Its record lists a doubt.", "r²SCAN": 0.21, "PBEsol": 0.17, "RPBE": 0.22}, {"member": "Mg", "r²SCAN": 0.07, "PBEsol": 0.05, "RPBE": 0.08}, {"member": "Al", "r²SCAN": 0.05, "PBEsol": 0.02, "RPBE": 0.06}, {"member": "P", "note": "The guest's places with and without the vacancy are 1.4 Å apart, so the difference between two sites might count as binding."}, {"member": "K", "note": "The guest's places with and without the vacancy are 2.6 Å apart, so the difference between two sites would count as binding."}, {"member": "V", "r²SCAN": -0.02, "PBEsol": -0.04, "RPBE": -0.02}, {"member": "Cr"}, {"member": "Mn"}, {"member": "Fe"}, {"member": "Co"}, {"member": "Ni"}, {"member": "Cu", "r²SCAN": 0.06, "PBEsol": 0.0, "RPBE": 0.05}, {"member": "Zn", "r²SCAN": 0.06, "PBEsol": 0.02, "RPBE": 0.06}, {"member": "Ge", "r²SCAN": 0.42, "PBEsol": 0.46, "RPBE": 0.4}, {"member": "Y", "r²SCAN": 0.46, "PBEsol": 0.42, "RPBE": 0.43}, {"member": "Zr", "r²SCAN": 0.16, "PBEsol": 0.15, "RPBE": 0.15}, {"member": "Nb", "r²SCAN": 0.03, "PBEsol": 0.03, "RPBE": 0.02}, {"member": "Mo", "r²SCAN": -0.01, "PBEsol": -0.02, "RPBE": -0.02}, {"member": "Ru", "r²SCAN": -0.03, "PBEsol": -0.06, "RPBE": -0.03}, {"member": "Rh", "r²SCAN": 0.01, "PBEsol": -0.04, "RPBE": 0.0}, {"member": "Pd", "r²SCAN": 0.05, "PBEsol": 0.0, "RPBE": 0.04}, {"member": "Ag", "r²SCAN": 0.08, "PBEsol": 0.03, "RPBE": 0.08}, {"member": "In", "r²SCAN": 0.22, "PBEsol": 0.19, "RPBE": 0.22}, {"member": "Sn", "r²SCAN": 0.28, "PBEsol": 0.26, "RPBE": 0.28}, {"member": "Sb", "r²SCAN": 0.36, "PBEsol": 0.33, "RPBE": 0.35}, {"member": "La", "note": "The pair falls from its start with hardly any barrier, so that is no resting place."}, {"member": "Hf", "r²SCAN": 0.1, "PBEsol": 0.1, "RPBE": 0.1}, {"member": "W", "r²SCAN": -0.02, "PBEsol": -0.02, "RPBE": -0.02}, {"member": "Re", "r²SCAN": -0.04, "PBEsol": -0.06, "RPBE": -0.04}, {"member": "Ir", "r²SCAN": 0.03, "PBEsol": -0.02, "RPBE": 0.02}, {"member": "Pt", "r²SCAN": 0.08, "PBEsol": 0.03, "RPBE": 0.07}, {"member": "Au", "r²SCAN": 0.13, "PBEsol": 0.08, "RPBE": 0.12}, {"member": "Bi", "r²SCAN": 0.49, "PBEsol": 0.46, "RPBE": 0.47}]}, {"quantity": "the hop's barrier, in eV", "methods_and_checks": ["Plane-wave PAW DFT, on paths that a learned potential proposed, in cells of 100 to 120 atoms that learned potentials quenched. The other methods are single points on them, and PBEsol's and RPBE's are scaled to their own volumes. This missed its check. In 14 cases in glasses of metals alone, changes between guests in the main method's mean activation over the host's own atom were set against those in measured activation energies of diffusion (Hahn et al., 1987; Dörner and Mehrer, 1991; Sharma et al., 1994; Faupel et al., 2003). They were off by a mean of 0.28 eV, or 99% of their measured size, and 3 of the 6 over 0.3 eV had the right sign. No barrier, binding, substitution energy or vacancy's energy was checked by itself. Sites differ, and one guest's barriers in one host scatter by a median 60% of their mean."], "members": [{"member": "Li", "r²SCAN": 0.18, "PBEsol": 0.08, "RPBE": 0.19}, {"member": "Be", "note": "The guest hardly rests at its start, as its path rises by under 0.05 eV, on the band or in the single points."}, {"member": "B", "note": "Its record lists a doubt.", "r²SCAN": 0.93, "PBEsol": 0.86, "RPBE": 0.84}, {"member": "Na", "note": "Its record lists a doubt.", "r²SCAN": 0.23, "PBEsol": 0.23, "RPBE": 0.2}, {"member": "Mg", "r²SCAN": 0.34, "PBEsol": 0.24, "RPBE": 0.34}, {"member": "Al", "r²SCAN": 0.18, "PBEsol": 0.02, "RPBE": 0.15}, {"member": "P", "r²SCAN": 0.51, "PBEsol": 0.47, "RPBE": 0.48}, {"member": "K", "note": "From both sites the guest relaxed to within 1 Å of one place, so it makes no hop between them."}, {"member": "V", "r²SCAN": 0.67, "PBEsol": 0.52, "RPBE": 0.63}, {"member": "Cr"}, {"member": "Mn"}, {"member": "Fe"}, {"member": "Co"}, {"member": "Ni"}, {"member": "Cu", "r²SCAN": 0.54, "PBEsol": 0.44, "RPBE": 0.51}, {"member": "Zn", "r²SCAN": 0.26, "PBEsol": 0.15, "RPBE": 0.24}, {"member": "Ge", "r²SCAN": 0.29, "PBEsol": 0.26, "RPBE": 0.24}, {"member": "Y", "r²SCAN": 0.46, "PBEsol": 0.38, "RPBE": 0.44}, {"member": "Zr", "r²SCAN": 0.81, "PBEsol": 0.69, "RPBE": 0.76}, {"member": "Nb", "r²SCAN": 1.08, "PBEsol": 0.93, "RPBE": 0.99}, {"member": "Mo", "r²SCAN": 1.18, "PBEsol": 1.07, "RPBE": 1.1}, {"member": "Ru", "r²SCAN": 1.44, "PBEsol": 1.32, "RPBE": 1.32}, {"member": "Rh", "r²SCAN": 1.43, "PBEsol": 1.33, "RPBE": 1.32}, {"member": "Pd", "r²SCAN": 1.17, "PBEsol": 1.12, "RPBE": 1.08}, {"member": "Ag", "r²SCAN": 0.82, "PBEsol": 0.77, "RPBE": 0.73}, {"member": "In", "r²SCAN": 0.47, "PBEsol": 0.35, "RPBE": 0.4}, {"member": "Sn", "r²SCAN": 0.39, "PBEsol": 0.24, "RPBE": 0.32}, {"member": "Sb", "r²SCAN": 0.26, "PBEsol": 0.12, "RPBE": 0.21}, {"member": "La", "note": "The guest hardly rests at its start, as its path rises by under 0.05 eV, on the band or in the single points."}, {"member": "Hf", "r²SCAN": 0.88, "PBEsol": 0.74, "RPBE": 0.81}, {"member": "Ta", "r²SCAN": 1.18, "PBEsol": 1.02, "RPBE": 1.07}, {"member": "W", "r²SCAN": 1.26, "PBEsol": 1.13, "RPBE": 1.17}, {"member": "Re", "r²SCAN": 1.29, "PBEsol": 1.21, "RPBE": 1.2}, {"member": "Ir", "r²SCAN": 1.56, "PBEsol": 1.43, "RPBE": 1.41}, {"member": "Pt", "r²SCAN": 1.36, "PBEsol": 1.29, "RPBE": 1.24}, {"member": "Au", "r²SCAN": 0.93, "PBEsol": 0.9, "RPBE": 0.84}, {"member": "Bi", "r²SCAN": 0.28, "PBEsol": 0.16, "RPBE": 0.24}]}, {"quantity": "the energy of forming the vacancy beside the guest and making the hop, over that for the host's own atom, in eV", "methods_and_checks": ["Plane-wave PAW DFT, on paths that a learned potential proposed, in cells of 100 to 120 atoms that learned potentials quenched. The other methods are single points on them, and PBEsol's and RPBE's are scaled to their own volumes. This missed its check. In 14 cases in glasses of metals alone, changes between guests in the main method's mean activation over the host's own atom were set against those in measured activation energies of diffusion (Hahn et al., 1987; Dörner and Mehrer, 1991; Sharma et al., 1994; Faupel et al., 2003). They were off by a mean of 0.28 eV, or 99% of their measured size, and 3 of the 6 over 0.3 eV had the right sign. No barrier, binding, substitution energy or vacancy's energy was checked by itself. Sites differ, and one guest's barriers in one host scatter by a median 60% of their mean."], "members": [{"member": "Li", "r²SCAN": -1.03, "PBEsol": -0.91, "RPBE": -0.91}, {"member": "Be", "note": "The guest hardly rests at its start, as its path rises by under 0.05 eV, on the band or in the single points."}, {"member": "B", "note": "Its record lists a doubt.", "r²SCAN": -0.65, "PBEsol": -0.48, "RPBE": -0.58}, {"member": "Na", "note": "Its record lists a doubt.", "r²SCAN": -1.16, "PBEsol": -0.95, "RPBE": -1.09}, {"member": "Mg", "r²SCAN": -0.9, "PBEsol": -0.83, "RPBE": -0.81}, {"member": "Al", "r²SCAN": -1.05, "PBEsol": -1.02, "RPBE": -0.98}, {"member": "P", "note": "The guest's places with and without the vacancy are 1.4 Å apart, so the difference between two sites might count as binding."}, {"member": "K", "note": "From both sites the guest relaxed to within 1 Å of one place, so it makes no hop between them."}, {"member": "V", "r²SCAN": -0.49, "PBEsol": -0.45, "RPBE": -0.42}, {"member": "Cr"}, {"member": "Mn"}, {"member": "Fe"}, {"member": "Co"}, {"member": "Ni"}, {"member": "Cu", "r²SCAN": -0.7, "PBEsol": -0.57, "RPBE": -0.61}, {"member": "Zn", "r²SCAN": -0.98, "PBEsol": -0.89, "RPBE": -0.9}, {"member": "Ge", "r²SCAN": -1.31, "PBEsol": -1.22, "RPBE": -1.23}, {"member": "Y", "r²SCAN": -1.18, "PBEsol": -1.05, "RPBE": -1.06}, {"member": "Zr", "r²SCAN": -0.53, "PBEsol": -0.48, "RPBE": -0.46}, {"member": "Nb", "r²SCAN": -0.13, "PBEsol": -0.11, "RPBE": -0.11}, {"member": "Mo", "r²SCAN": 0.01, "PBEsol": 0.08, "RPBE": 0.05}, {"member": "Ru", "r²SCAN": 0.28, "PBEsol": 0.37, "RPBE": 0.28}, {"member": "Rh", "r²SCAN": 0.24, "PBEsol": 0.36, "RPBE": 0.24}, {"member": "Pd", "r²SCAN": -0.07, "PBEsol": 0.11, "RPBE": -0.03}, {"member": "Ag", "r²SCAN": -0.44, "PBEsol": -0.28, "RPBE": -0.42}, {"member": "In", "r²SCAN": -0.93, "PBEsol": -0.86, "RPBE": -0.9}, {"member": "Sn", "r²SCAN": -1.07, "PBEsol": -1.03, "RPBE": -1.04}, {"member": "Sb", "r²SCAN": -1.28, "PBEsol": -1.22, "RPBE": -1.21}, {"member": "La", "note": "The guest hardly rests at its start, as its path rises by under 0.05 eV, on the band or in the single points."}, {"member": "Hf", "r²SCAN": -0.4, "PBEsol": -0.38, "RPBE": -0.36}, {"member": "W", "r²SCAN": 0.1, "PBEsol": 0.14, "RPBE": 0.11}, {"member": "Re", "r²SCAN": 0.16, "PBEsol": 0.26, "RPBE": 0.17}, {"member": "Ir", "r²SCAN": 0.35, "PBEsol": 0.43, "RPBE": 0.32}, {"member": "Pt", "r²SCAN": 0.1, "PBEsol": 0.25, "RPBE": 0.1}, {"member": "Au", "r²SCAN": -0.38, "PBEsol": -0.19, "RPBE": -0.36}, {"member": "Bi", "r²SCAN": -1.38, "PBEsol": -1.31, "RPBE": -1.31}]}]}